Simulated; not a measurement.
{"material": "TaIr₃ on AlGaN₂(000-1)", "family": "contacts to nitride semiconductors", "design": {"semiconductor": "AlGaN2", "face": "(000-1)", "contact": "TaIr3"}, "name": "TaIr₃ on AlGaN₂(000-1)", "semiconductor": "AlGaN2", "semiconductor_face": "(000-1)", "contact": "TaIr3", "contact_structure": "relaxed from COD 1538001", "contact_space_group": "Pm-3m", "spin": "none, so any magnetic order is left out", "terminating_element": null, "segregated_element": null, "method": "Periodic cells of alternating semiconductor and contact, each with two interfaces and its own orientation of the contact, which takes the strain. The learned potential PET-MAD chose each cell's endings and arrangement. Our DFT code then relaxed all but the semiconductor's middle in r²SCAN (PAW, 480 eV). A barrier joins r²SCAN's Fermi level to the bulk's HSE06 band edges through the electrostatic potential in that middle, with spin–orbit coupling in the valence edge. It is the named face's, and the interface energy is the mean of that face's and the opposite one's. The interface energy is against the bulk semiconductor and the strained contact, whose strain energy is the learned potential's, at the chemical potentials given, which are in the middle of any range that is left free, and against the pure element for any added atoms. That with no reservoir has each cell at the potentials that favour it least, of those that the two crystals allow with the difference between the two mixed elements held as given. A relaxation has settled once its forces are under 0.12 eV/Å and the next step promises under 0.03 eV, or once they are under 0.35 eV/Å and two steps have gained under 0.03 eV.", "check_against_measurements": {"summary": "This method failed its comparison with measurements on such contacts. Against published electron barriers of 13 contacts on GaN and AlN, it was 1.16 eV off (root mean square), though studies of n-type and p-type layers differ by more than that among themselves. Within one study, the difference between two contacts was 1.00 eV off, which is worse than the 0.42 eV of predicting none. AlGaN₂, BN, most compounds and interface energies are unchecked. That comparison came before the search was made to favour stoichiometric faces, and a rerun of most of its cases was still worse than predicting none. The calculated gaps of GaN and AlN are 3.15 and 5.61 eV, against a measured 3.43 (Liu et al., MRS Proceedings) and 6.02 (Physical Review B 82, 075208, 2010). So these values are this method's, and aren't known to be a real contact's.", "properties": {}}, "notes": ["with one cell, the barrier is that of the arrangement found, and another search could give a different one", "across this face the ordered alloy is a stack of pure planes, and each face is tried with only three of its four endings, so which parent compound's layer the contact meets, and a surplus of up to a plane, needn't be a preference", "on this polar face the barrier is rough, as the potential's slope in the semiconductor's middle is followed in a straight line to the face", "every interface is clean and at 0 K; the search lets the outer 3 to 4 Å of each crystal mix, which for a reactive metal can take up most or all of the contact, as that may be only 11 Å thick", "the search is short and can miss the lowest arrangement, and the barriers have no image lowering or band bending", "the k-mesh is shifted to leave out the zone's centre, so states at a band's very edge aren't sampled; a negative barrier means that the Fermi level lies in the band, and its size is rough", "VASP supplied the band edges' small steps from the k-mesh to the true extrema, and the spin–orbit shift", "the two mixed elements' chemical potentials differ as the energies of formation of AlN and GaN do, or as nearly as the contact allows", "in choosing the cells, any more or less N than a stoichiometric face has was priced at whichever end of the semiconductor's range of chemical potentials favours it least", "AlGaN₂ is an ordered crystal, which stands for the alloy with equal parts", "the search could add or remove outer atoms, so the element that meets the contact needn't be the one that usually ends this face"], "electron_barrier_eV": 2.96, "hole_barrier_eV": 1.22, "hse06_band_gap_eV": 4.18, "interface_energy_J_per_m2": 1.83, "interface_energy_with_no_reservoir_J_per_m2": 2.23, "values_are": "means over the cells", "cells_without_a_result": 0, "barrier_standard_error_eV": 0.27, "barrier_standard_error_is": "from the 0.27 eV by which such a contact's cells usually scatter", "chemical_potentials_against_the_elements_eV": {"Al": -2.6, "Ga": -0.65, "N": -0.65, "Ta": -1.5, "Ir": -0.5}, "cells": [{"contact_face": "(111)", "contact_strains_percent": [-1.2, -1.2], "area_angstrom2": 25.7, "formula": "Al12Ga14Ir18N24Ta6", "electron_barrier_eV": 2.96, "hole_barrier_eV": 1.22, "interface_energy_J_per_m2": 1.83, "rough_electron_barrier_at_the_opposite_face_eV": 2.32, "k_mesh": [6, 6, 1], "largest_force_eV_per_angstrom": 0.074, "relaxation_settled": true, "thickest_mixed_layer_angstrom": 0.0, "contact_atoms": 24, "contact_atoms_over_3.6_angstrom_from_the_semiconductors": 17, "structure_from_the_learned_potential": {"lattice_angstrom": [[4.718, 2.724, 0.0], [-4.718, 2.724, 0.0], [-0.011, -1.803, 36.05]], "species": ["Ta", "Ir", "Ir", "Ir", "Ir", "Ir", "Ir", "Ta", "N", "Ga", "Ga", "Ga", "N", "N", "Al", "Al", "Al", "N", "N", "N", "Ga", "Ga", "Ga", "N", "N", "N", "Al", "Al", "Al", "N", "N", "N", "Ga", "Ga", "Ga", "N", "N", "N", "Al", "Al", "Al", "N", "N", "N", "Ga", "Ga", "Ga", "N", "N", "N", "Al", "Al", "Al", "N", "N", "N", "Ga", "Ga", "Ta", "Ir", "Ir", "Ir", "Ir", "Ir", "Ir", "Ta", "Ir", "Ir", "Ta", "Ir", "Ir", "Ir", "Ta", "Ir"], "cartesian_positions_angstrom": [[0.004, -0.001, -12.598], [0.013, 2.722, -12.673], [-2.356, 1.352, -12.674], [2.359, 1.363, -12.672], [-0.8, 1.351, -10.44], [-0.765, 4.074, -10.441], [-3.14, 2.738, -10.44], [1.576, 2.72, -10.443], [1.573, 2.723, -7.363], [-1.523, 0.916, -7.981], [-0.03, 3.669, -7.983], [-3.163, 3.585, -7.983], [-1.572, 2.725, -7.262], [0.0, -0.001, -7.216], [-1.572, 2.723, -5.375], [0.001, -0.0, -5.353], [1.573, 2.723, -5.41], [-3.141, 3.64, -4.809], [-1.583, 0.905, -4.809], [0.006, 3.624, -4.809], [-3.145, 3.632, -2.846], [-1.573, 0.908, -2.846], [0.0, 3.632, -2.846], [-1.573, 2.724, -2.178], [0.0, 0.0, -2.178], [1.573, 2.724, -2.178], [-1.573, 2.724, -0.286], [0.0, 0.0, -0.286], [1.573, 2.724, -0.286], [-3.145, 3.632, 0.286], [-1.573, 0.908, 0.286], [0.0, 3.632, 0.286], [-3.145, 3.632, 2.252], [-1.573, 0.908, 2.252], [0.0, 3.632, 2.252], [-1.573, 2.724, 2.919], [0.0, 0.0, 2.919], [1.573, 2.724, 2.919], [-1.572, 2.722, 4.813], [-0.001, 0.002, 4.813], [1.576, 2.725, 4.813], [-3.145, 3.632, 5.386], [-1.572, 0.908, 5.396], [0.0, 3.632, 5.384], [0.001, 3.633, 7.341], [1.573, 0.909, 7.345], [-1.572, 0.909, 7.37], [-1.572, 2.738, 8.012], [-4.708, 2.717, 8.012], [1.562, 2.72, 8.012], [-1.567, 2.668, 9.905], [1.623, 2.758, 9.905], [4.667, 2.75, 9.905], [-1.572, 0.909, 10.444], [1.573, 0.909, 10.469], [0.001, 3.633, 10.487], [1.569, 0.908, 12.346], [-0.0, 3.633, 12.378], [-1.571, 0.913, 14.351], [0.795, 2.261, 14.3], [-1.59, 3.637, 14.305], [-3.922, 2.288, 14.307], [2.363, 2.286, 16.568], [-2.356, 2.266, 16.568], [-0.014, 0.915, 16.567], [-0.003, 3.639, 16.535], [3.929, 2.275, 18.836], [1.566, 3.64, 18.837], [1.57, 0.916, 18.898], [-0.787, 2.281, 18.838], [0.785, 2.284, 21.112], [-1.573, 3.634, 21.111], [-1.577, 0.916, 21.068], [-3.942, 2.279, 21.113]]}, "structure_relaxed_in_r2scan": {"lattice_angstrom": [[4.718, 2.724, 0.0], [-4.718, 2.724, 0.0], [-0.001, -1.801, 36.004]], "species": ["Ta", "Ir", "Ir", "Ir", "Ir", "Ir", "Ir", "Ta", "N", "Ga", "Ga", "Ga", "N", "N", "Al", "Al", "Al", "N", "N", "N", "Ga", "Ga", "Ga", "N", "N", "N", "Al", "Al", "Al", "N", "N", "N", "Ga", "Ga", "Ga", "N", "N", "N", "Al", "Al", "Al", "N", "N", "N", "Ga", "Ga", "Ga", "N", "N", "N", "Al", "Al", "Al", "N", "N", "N", "Ga", "Ga", "Ta", "Ir", "Ir", "Ir", "Ir", "Ir", "Ir", "Ta", "Ir", "Ir", "Ta", "Ir", "Ir", "Ir", "Ta", "Ir"], "cartesian_positions_angstrom": [[-0.004, -0.009, -12.544], [0.001, 2.713, -12.673], [-2.368, 1.351, -12.676], [2.354, 1.356, -12.674], [-0.816, 1.347, -10.423], [-0.768, 4.06, -10.423], [-3.149, 2.739, -10.421], [1.572, 2.713, -10.457], [1.576, 2.727, -7.375], [-1.52, 0.924, -7.981], [-0.031, 3.672, -7.978], [-3.155, 3.586, -7.978], [-1.569, 2.727, -7.255], [0.003, 0.003, -7.22], [-1.571, 2.725, -5.37], [0.002, 0.002, -5.356], [1.575, 2.725, -5.418], [-3.141, 3.644, -4.812], [-1.582, 0.906, -4.811], [0.01, 3.625, -4.812], [-3.145, 3.632, -2.846], [-1.573, 0.908, -2.846], [0.0, 3.632, -2.846], [-1.573, 2.724, -2.178], [0.0, 0.0, -2.178], [1.573, 2.724, -2.178], [-1.573, 2.724, -0.286], [0.0, 0.0, -0.286], [1.573, 2.724, -0.286], [-3.145, 3.632, 0.286], [-1.573, 0.908, 0.286], [0.0, 3.632, 0.286], [-3.145, 3.632, 2.252], [-1.573, 0.908, 2.252], [0.0, 3.632, 2.252], [-1.573, 2.724, 2.919], [0.0, 0.0, 2.919], [1.573, 2.724, 2.919], [-1.573, 2.724, 4.817], [-0.0, 0.002, 4.817], [1.575, 2.725, 4.817], [-3.145, 3.633, 5.386], [-1.572, 0.909, 5.392], [0.001, 3.632, 5.381], [0.001, 3.634, 7.344], [1.574, 0.909, 7.352], [-1.571, 0.91, 7.366], [-1.568, 2.736, 8.012], [-4.709, 2.718, 8.013], [1.564, 2.723, 8.012], [-1.565, 2.667, 9.91], [1.624, 2.76, 9.909], [4.666, 2.752, 9.91], [-1.57, 0.91, 10.456], [1.575, 0.911, 10.459], [0.003, 3.634, 10.496], [1.58, 0.913, 12.327], [0.006, 3.637, 12.382], [-1.582, 0.912, 14.343], [0.792, 2.253, 14.31], [-1.596, 3.636, 14.309], [-3.927, 2.296, 14.309], [2.36, 2.288, 16.568], [-2.353, 2.262, 16.566], [-0.02, 0.909, 16.568], [-0.004, 3.637, 16.478], [3.93, 2.267, 18.82], [1.558, 3.639, 18.818], [1.564, 0.913, 18.871], [-0.787, 2.281, 18.82], [0.779, 2.284, 21.09], [-1.575, 3.636, 21.096], [-1.577, 0.913, 21.036], [-3.944, 2.268, 21.091]]}}], "notes_on_the_results": {"notes": ["the search could add or remove atoms at the chemical potentials given, as if from a reservoir, and the interface energy includes what that gained; had the two crystals been their only source, with pure elements left over or the alloy's proportions shifted, the same cells would give 2.23 J/m², or less if those elements reacted in turn"]}, "run_times": ["structure search with the learned potential PET-MAD, 2 runs (74 to 123 atoms): 361 to 545 s each on 16 vCPUs (Intel Xeon).", "r²SCAN relaxation in our DFT code (74 atoms): 135 s on 16 vCPUs (Intel Xeon).", "r²SCAN single point in our DFT code (74 atoms): 363 s on 16 vCPUs (Intel Xeon)."]}